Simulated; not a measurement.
{"formula": "Ba2Ca(BO3)2", "space_group": "C2/m", "property": "point defect", "of": {"defect": "Ca vacancy"}, "method": {"name": "r²SCAN supercell at one k-point, searched from several starting structures in PBEsol, corrected for its size, and set against HSE06's band edges", "program": "VASP 6.6.1, with our DFT code for the band edges and the permittivity, and pydefect 0.10.1 for the correction", "known_error": "This sort of defect wasn't checked systematically, but donors' levels deeper than 0.1 eV were 0.4 eV from measured ones on average, and anion vacancies' 0.6 eV; formation energies were 0.5 eV off for Schottky and Frenkel pairs, nearly all in halides, and a like calculation of neutral oxygen vacancies was 0.8 eV off."}, "notes": ["Charges from +2 to −2 were calculated, in a supercell of 66 atoms whose images lie 9.7 Å apart. There, at one mean-value k-point, away from Γ, VASP relaxed 27 defect structures with PBEsol, and then, with r²SCAN, the best at each charge that the defect held. A relaxation stops, often at its first step in the second functional, once it is predicted to gain under 4 meV more in the first or 8 meV in the second, and that gain is counted. One that runs out of steps may have up to 50 meV left. The size correction (after Kumagai and Oba) uses a static permittivity of 10.9 to 13.0 by axis.", "Only the nearest neighbours are listed, so longer bonds may be left out.", "The remaining notes are on the crystal's structure and ground state.", "The gap in r²SCAN is typically 20 to 30% too narrow, by our tests."], "caution": "Some of these results are doubtful; see the notes after them.", "values": {"stable_charges": null, "transition_levels": null, "formation_energy_with_fermi_level_at_valence_band_top_eV": null, "formation_energy_with_fermi_level_in_mid_gap_eV": null}, "structure": {"cell": {"a": 9.674, "b": 5.446, "c": 6.64, "beta": 119.52}, "sites": [["Ba", "4i", 0.2115, 0, 0.6843], ["Ca", "2a", 0, 0, 0], ["B", "4i", 0.4371, 0, 0.2449], ["O", "4i", 0.2771, 0, 0.1763], ["O", "8j", 0.0176, 0.2805, 0.2733]], "relaxed_in": "r²SCAN", "starting_structure": "a measured one from the Crystallography Open Database"}, "ground_state": {"method": "r²SCAN", "program": "our DFT code", "energy_above_hull_meV_per_atom": 0, "magnetic_order": "none"}, "notes_on_the_results": {"notes": ["The band edges are HSE06's, by our DFT code, 5.9 eV apart. Aligned by the mean electrostatic potential, HSE06's valence-band top lies 0.82 eV below r²SCAN's, and its conduction-band bottom 0.34 eV above r²SCAN's, whose gap is 4.73 eV with the supercell's settings. Unless it is said below, a deep level stays put while those edges move, so its depth changes by that edge's shift.", "The defect's levels aren't settled, since at a charge of 0 a run didn't finish or didn't settle.", "The study goes on without counting those runs of the defect, so none of the numbers below is settled. As the Fermi level rises through the gap, the defect's charge goes from +2 to 0, then −1, then −2. (+2/0) isn't settled: at a charge of 0, a state that holds its hole may be missing. The charge of +2 may not be stable at all, since the state at a charge of 0 may lie lower. (0/−1) isn't settled: at a charge of 0, a state that holds its hole may be missing. (−1/−2) lies 1.64 eV above the valence-band top and 4.26 eV below the conduction-band bottom: its hole traps itself on a single O (one with 1 B and 3 Ba neighbours). That comes from the closed shell's own orbital, counted from the band edge, which avoids the self-interaction that spreads such a carrier. This level moves with that edge, so HSE06's shift is no part of its depth.", "At a charge of −2, its 6 nearest O (at first 2.32 Å away) move about 0.25 Å outwards. At a charge of +2, one O atom nearby moves 2.1 Å, into the empty site, and then has 2 O at 1.48 Å. At a charge of −1 the defect has the trapped hole. 64% of its orbital is on one O, with 24% on another O nearby. The first O's bond to B, of 1.37 Å, lengthens by 0.01 Å, and its 3 bonds to Ba, of 2.75 Å, lengthen by between 0.13 and 0.30 Å.", "Formation energy, not settled: −0.21 eV with the Fermi level in mid-gap (3.49 eV at the valence-band top and −6.11 eV at the conduction-band bottom), under the conditions of growth that favour the defect most, with a chemical potential, counted from the element at 0 K, of −6.24 eV for Ca, in equilibrium with O₂ gas at 1000 K and 1 bar, solid Ba₃(BO₃)₂ from our own calculations and solid BaB₂O₄ from the Materials Project. Under the conditions that favour it least, it costs 4.94 eV more. Where the energy is below zero, the defect would form until it had moved the Fermi level.", "At a charge of −1 the defect can capture an electron from the conduction-band bottom, which frees 4.26 eV. Its luminescence isn't settled, since its levels aren't, so these numbers are only for information. The atoms then move, by 4.5 amu^½ Å in mass-weighted distance, and give 1.22 eV to phonons, so the emission peaks at 3.04 eV. Of that relaxation, 0.41 eV is the correction for the cell's size, mostly for the ions' polarisation beyond it. The motion and its forces are only those within the cell. By the forces that set off that motion, the phonons' mean energy is 78 meV, and so the Huang–Rhys factor is 16. That makes the band 0.73 eV wide at half its height in the cold, and 0.76 eV at 300 K. The two states' parabolas cross 1.9 eV up, which is the classical barrier to capture without light. Any error in HSE06's gap passes into these energies.", "At a charge of +1 and 0 at least one starting structure didn't settle, or rearranged the whole cell, and is left out. At a charge of 0 or above, the vacancy's holes can bond the anions around it in many ways. So further starting structures brought those anions together, or moved one towards the empty site. The most promising new structures, if any, were also relaxed in r²SCAN, and count where it finds them clearly lower. A still lower one isn't ruled out.", "These further numbers aren't settled. A state at a charge of +1 isn't counted, since this method can't put a further, loosely held hole on the same footing as the trapped first one. If it is counted, then by r²SCAN's own states, at +2, +1, 0 and −2, without the trapped one, (+2/0) lies 0.30 eV above the valence-band top, the metastable (+2/+1) lies 0.63 eV above the valence-band top and (0/−2) lies 0.80 eV above the valence-band top. A carrier in a wide orbital is counted from its band edge there, and moves with it from r²SCAN to HSE06. The energy of so spread a hole depends on the cell. At its one k-point, the perfect crystal's highest filled level lies 0.04 eV below the valence-band top."]}, "run_times": {"this_property": ["Our DFT code, r²SCAN single point (11 atoms, 60 k-points): 13 s on 4 vCPUs (AMD EPYC).", "Our DFT code, HSE06 single point (11 atoms, 36 k-points): 19 s on 16 vCPUs (AMD EPYC).", "Our DFT code, r²SCAN single point with band energies (11 atoms, 135 k-points, bands at 4 k-points): 17 s on 4 vCPUs (AMD EPYC).", "Our DFT code, r²SCAN DFPT Γ-point phonons, permittivity and Born charges with their ground state (11 atoms, 60 k-points, further k-points of its own for the field's response): 18 s on 16 vCPUs (AMD EPYC).", "pydefect, finite-size charge corrections, 25 runs: 2 to 8 s each on 4 vCPUs, summing to 80 s.", "Its runs, timed or not, include those on the perfect crystal, and any on an element, but not those behind its hull of competing phases."]}}